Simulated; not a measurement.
{"formula": "Sr2NiZn2As3", "space_group": "P6_3/mmc", "property": "electric field gradients and quadrupole couplings", "method": {"name": "r²SCAN", "program": "our DFT code", "known_error": "In our tests on 74 crystals, none a known magnet or with a U, 83 quadrupole couplings lay typically 10% from the measured ones, but small ones can be far off, and in four salts with nearly degenerate d orbitals Fe's Mössbauer splittings were mostly 1.6 to 3 times too large."}, "notes": ["The gradients are for atoms at rest. Vzz is the tensor's principal value of largest size. A coupling is the size of eQVzz/h, for the isotope's tabulated quadrupole moment Q (Stone, IAEA, INDC(NDS)-0833, 2021). A site's number counts its element's sites in the structure's order.", "The gradient at Ni is less sure than the known error says. In our repeats of gradients over 0.3 × 10²¹ V/m² that passed our other checks, our DFT code's and VASP's sizes differed by over a quarter at 17 of 48 sites of Ni and 12 of 44 of Ir, against 4% of all others.", "The gradients are those of the magnetic state, whose order, uneven filling of the orbitals or slight distortion can give a site a gradient or an asymmetry that the structure's symmetry forbids. Where it makes a site's atoms differ, the largest is given. An NQR line leaves out the hyperfine field of that order, which would split it."], "caution": "Some of these results are doubtful; see the notes after them.", "structure": {"cell": {"a": 4.156, "c": 23.515}, "sites": [["Sr", "4e", 0, 0, 0.1562], ["Ni", "2c", "1/3", "2/3", 0.25], ["Zn", "4f", "1/3", "2/3", 0.5396], ["As", "2d", "1/3", "2/3", 0.75], ["As", "4f", "1/3", "2/3", 0.0709]], "relaxed_in": "r²SCAN", "starting_structure": "a calculated one, made by putting other elements into a structure from the Materials Project or the Crystallography Open Database and relaxing it with the learned potential PET-OMat"}, "values": {"sites": {"Sr": {"Vzz_1e21_V_per_m2": -2.39, "asymmetry": 0.0, "isotope": "87Sr", "quadrupole_coupling_size_MHz": 17.7, "highest_NQR_line_MHz": 2.94}, "Ni": {"Vzz_1e21_V_per_m2": 0.34, "asymmetry": 0.0, "isotope": "61Ni", "quadrupole_coupling_size_MHz": 1.35, "highest_NQR_line_MHz": 0.674}, "Zn": {"Vzz_1e21_V_per_m2": 1.42, "asymmetry": 0.0, "isotope": "67Zn", "quadrupole_coupling_size_MHz": 4.19, "highest_NQR_line_MHz": 1.26}, "As1": {"Vzz_1e21_V_per_m2": -3.97, "asymmetry": 0.0, "Vzz_axis": "along c", "isotope": "75As", "quadrupole_coupling_size_MHz": 29.9, "highest_NQR_line_MHz": 14.9}, "As2": {"Vzz_1e21_V_per_m2": -1.06, "asymmetry": 0.0, "Vzz_axis": "along c (towards a neighbouring Zn)", "isotope": "75As", "quadrupole_coupling_size_MHz": 7.94, "highest_NQR_line_MHz": 3.97}}}, "ground_state": {"method": "r²SCAN", "program": "our DFT code", "energy_above_hull_meV_per_atom": 42, "magnetic_order": "ferromagnetic", "kind_of_order_is_decided_in_this_method": false}, "notes_on_the_results": {"notes": ["By Löwdin's projections, As1's p orbital along the axis of Vzz holds 1.41 electrons, and the two across it 1.30 each on average; As2's p orbital along the axis of Vzz holds 1.51 electrons, and the two across it 1.49 each on average. These counts move charge from anions to cations, so they compare only between sites with like neighbours, and to about 0.03 electron. In our tests an imbalance of under 0.2 electron followed the gradient poorly.", "At Sr, Ni and Zn, a coarser mesh of k-points may change the gradient by up to a quarter, or by 0.04 × 10²¹ V/m² where it is small.", "The remaining notes are on the crystal's structure and ground state.", "The magnetic order is undecided, since the lowest states are too close to rank with confidence. DFT often gives a metal weak moments that the real one lacks, so this one's may not be real."]}, "run_times": {"this_property": ["Our DFT code, r²SCAN single point with electric field gradients, 2 runs (16 atoms, spin-polarised): 48 s (432 k-points) and 76 s (675 k-points) on 16 vCPUs (Intel Xeon).", "Our DFT code, r²SCAN single point (16 atoms, 432 k-points, spin-polarised): 61 s on 16 vCPUs (Intel Xeon).", "Together these used 49 vCPU-minutes."]}}